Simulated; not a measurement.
{"formula": "SrAl2O4", "space_group": "P6_3", "property": "point defect", "of": {"defect": "O vacancy", "site": ["O", "6c", 0.0948, 0.3677, 0.5079]}, "method": {"name": "DD-RSH-CAM supercell at one k-point, with the atoms held where r²SCAN left them after a search in PBEsol, and corrected for its size", "program": "VASP 6.6.1, with our DFT code for the band gap and the permittivities, and pydefect 0.10.1 for the correction", "known_error": "Seven anion vacancies' levels were 0.2 eV from measured ones on average."}, "notes": ["Only the nearest neighbours are listed, so longer bonds may be left out.", "In our tests on nine oxides of Zn, Cd or main-group metals, DD-RSH-CAM's gap was always wider than the measured one, by 0.7 eV on average. So this gap may be too wide, and levels may lie nearer one edge or both than is given.", "The remaining notes are on the crystal's structure and ground state.", "A real form can lie above another if it is made at high pressure or temperature. DFT can also misrank two forms, as r²SCAN puts rutile above anatase, and hcp Co above bcc.", "The gap in r²SCAN is typically 20 to 30% too narrow, by our tests."], "caution": "Some of these results are doubtful; see the notes after them.", "values": {"host_band_gap_eV": 8.18, "stable_charges": [2, 0], "further_charges_may_be_stable": true, "transition_levels": [{"charges": "+2/0", "above_valence_band_eV": 5.11, "below_conduction_band_eV": 3.08}]}, "structure": {"cell": {"a": 8.905, "c": 8.401}, "sites": [["Sr", "2a", 0, 0, 0], ["Sr", "2b", "1/3", "2/3", 0.0163], ["Sr", "2b", "1/3", "2/3", 0.478], ["Al", "6c", 0.016, 0.3391, 0.3122], ["Al", "6c", 0.0201, 0.3364, 0.7045], ["O", "6c", 0.0935, 0.5514, 0.2397], ["O", "6c", 0.0948, 0.3677, 0.5079], ["O", "6c", 0.1113, 0.231, 0.2202], ["O", "6c", 0.2081, 0.418, 0.8214]], "relaxed_in": "r²SCAN", "starting_structure": "a calculated one from the Materials Project"}, "ground_state": {"method": "r²SCAN", "program": "our DFT code", "energy_above_hull_meV_per_atom": 7, "magnetic_order": "none"}, "notes_on_the_results": {"notes": ["Charges from +2 to 0 were calculated, in a supercell of 126 atoms whose images lie 12.2 Å apart. There, at one mean-value k-point, away from Γ, VASP relaxed nine defect structures with PBEsol, and then, with r²SCAN, the best at each charge that the defect held. A relaxation stops, often at its first step in the second functional, once it is predicted to gain under 4 meV more in the first or 8 meV in the second, and that gain is counted. One that runs out of steps may have up to 50 meV left. The size correction (after Kumagai and Oba) uses a static permittivity of 10.0 to 10.1 by axis. Of three sites it is on the one that is lowest at a charge of +2, by 0.39 and 0.92 eV in PBEsol. Its other charges were started only there, and on another site its levels may differ. Of the four sites that O has, only three were calculated.", "VASP then ran DD-RSH-CAM on three of the defect's structures and on the perfect cell, with the atoms held. Those are the states that were stable in r²SCAN or might become so, and the hybrid hasn't tested any other charge. The valence-band top is the perfect cell's highest level, moved by r²SCAN's step from its k-point to the true top, and the gap of 8.2 eV is DD-RSH-CAM's by our DFT code. DD-RSH-CAM's share of exact exchange falls from 100% at short range to 36% at long range, which is the inverse of the crystal's electronic permittivity, and is half way between at 0.4 Å.", "As the Fermi level rises through the gap, the defect's charge goes from +2 to 0. (+2/0) lies 5.11 eV above the valence-band top and 3.08 eV below the conduction-band bottom. It takes more than one electron at once (negative U), and there the charge +1 lies 0.13 eV higher. No negative state was found to be stable in the gap.", "Counting from the valence-band top, the study from r²SCAN's energies, in HSE06's gap of 5.8 eV, has (+2/0) at 3.56 eV. That puts (+2/0) 2.27 eV below HSE06's conduction-band bottom.", "At a charge of +2, one Al atom nearby moves 1.0 Å away from the site, and then has 4 O at 1.73 to 1.96 Å, while one other Al atom moves 0.9 Å away from the site. At a charge of 0, its 2 nearest Al (at first 1.75 Å away) move about 0.25 Å inwards.", "No run was made at a negative charge, since the search stops where PBEsol shows no level of the defect's own for more electrons, so such a state isn't ruled out.", "The remaining notes are on the crystal's structure and ground state.", "The crystal lies 7 meV per atom above another structure of this formula, a measured one (COD 2002284) in space group P2_1."]}, "run_times": {"this_property": ["Our DFT code, r²SCAN DFPT permittivity and Born charges with their ground state (42 atoms, 3×3×3 k-mesh, further k-points of its own for the field's response): 41 s on 16 vCPUs (AMD EPYC).", "Our DFT code, RPA@r²SCAN dielectric matrix at one q-point with its ground state (42 atoms, 1 k-point, 2,407 empty bands, 100 eV screening cutoff): 89 s on 16 vCPUs (AMD EPYC).", "Our DFT code, DD-RSH-CAM single point (42 atoms, 3×3×3 k-mesh): 4.0 min on 16 vCPUs (AMD EPYC).", "Our DFT code, r²SCAN single point (42 atoms, 3×3×3 k-mesh): 24 s on 4 vCPUs (AMD EPYC).", "Our DFT code, HSE06 single point (42 atoms, 3×3×3 k-mesh): 2.6 min on 16 vCPUs (AMD EPYC).", "Our DFT code, r²SCAN single point with band energies (42 atoms, 4×4×4 k-mesh, bands at 4 k-points): 15 s on 16 vCPUs (AMD EPYC).", "Our DFT code, r²SCAN DFPT Γ-point phonons, permittivity and Born charges with their ground state (42 atoms, 3×3×3 k-mesh, further k-points of its own for the field's response): 3.4 min on 16 vCPUs (AMD EPYC).", "pydefect, finite-size charge corrections, 10 runs: 2 to 3 s each on 4 vCPUs, summing to 28 s.", "Its runs, timed or not, include those on the perfect crystal, and the semilocal search for the defect's structures."]}}